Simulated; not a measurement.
{"step": "CH2CO* + O* → CHCO* + OH*", "face": "Ir(111)", "about": "Part of a network of reactions for the thermal atomic layer deposition of Ir on itself. The slab was cut from the crystal at rev-vdW-DF2's lattice (a = 3.859 Å), and is 11.1 Å thick, with its lowest 67% of atoms held. In rev-vdW-DF2's tests of this slab with Cl, CO and an adatom, a finer k-mesh than the energies' moved an energy of adsorption by up to 0.02 eV (1.0%), a wider cell (where the site was the same) by 0.05 eV (2.3%), and more held layers by 0.06 eV (2.9%), where the percentages are of those energies' mean size.", "method": "Plane-wave PAW DFT in our DFT code. rev-vdW-DF2 made the structures and vibrations, from starts that learned potentials proposed, and r²SCAN+rVV10, optB88-vdW and RPBE are single points on those structures. optB88-vdW is close kin to rev-vdW-DF2, so their agreement shows little, and RPBE has no dispersion, so it binds large fragments too weakly. A star marks what is adsorbed. Each fragment is alone in its cell on a clean face, where a film that grows is crowded and rough. Energies are electronic, with no zero-point energy unless they say so. The slab is Ir96, with its lowest 64 atoms held, in a cell of 1.03 nm² by 27.5 Å, with a dipole correction. Its k-mesh is 2×2 shifted for structures and 3×3 shifted for energies, which are extrapolated from a Gaussian smearing of 0.2 eV. Each energy had a search for lower electronic states. rev-vdW-DF2's also tested for a magnet, and the other methods have spin only where it found one. Wavenumbers are with the slab held still, so by the reduced mass the stretch of a bond to one of its atoms is too low, by up to about half where that atom is much the lighter. Reactants and products are each at their lowest found, and apart, from runs that aren't among those timed here. Atoms count as bonded within 1.22 times the sum of their covalent radii plus 0.1 Å, and hollows of different stacking aren't told apart.", "search": "The learned potential PET-MAD began 18 scans and 40 guesses with the bonds half made, and refined the lowest, which it also tried at 24 other places. Another learned potential climbed from 32 copies of the lowest tops. DFT tried 4 of the lowest paths, and a lower one may exist. Moves between sites and conformers are taken to be faster than the step. One calculator jumped between all these structures, which is the likely cause of any warning on its trajectory's energy.", "known_errors": ["Against 15 barriers of small molecules on Ru, Rh, Ir and NiAl, derived from measurements (three are those of functionals that match molecular beams, one of them RPBE), the mean absolute error was 0.41 eV (46% of the mean size) in rev-vdW-DF2, 0.50 (55%) in r²SCAN+rVV10, 0.35 (39%) in optB88-vdW and 0.16 (18%) in RPBE. On average rev-vdW-DF2 put the 7 from the gas 0.56 eV (77%) too low, the 5 splittings on the surface 0.29 eV (31%) too low and the 3 recombinations 0.28 eV (22%) too high. In rev-vdW-DF2, 29 differences between them of over 0.2 eV (0.87 on average) were 58% off, and 86% had the right sign. So rev-vdW-DF2 missed our pass mark (0.2 eV and 25%, with differences under 50% off and 85% right in sign). RPBE met it. Trends between faces are barely tested. No measured case had a halogen, a precursor or a large ligand, or was on Mo or a silicide.", "A random 162 steps were searched again on PET-MAD alone, about three times as hard and from another seed. In rev-vdW-DF2 its top was over 0.1 eV lower (about 14% of a typical barrier) in 24, and that much higher in 11. Only 10 of the lower ones were converged saddles that lead to the products, and those were at most 0.5 eV lower.", "As a test of the program alone, VASP made r²SCAN+rVV10 single points on the same structures for 1099 steps of smaller fragments without spin. Its barriers differed from our DFT code's by a mean 0.004 eV (0.6% of their mean size), and by at most 0.03."], "outcome": "The top is a saddle that was converged on DFT's forces, with a negative curvature along its mode. DFT relaxations from its two sides gave the structures before and after it. Those could stop at 0.05 eV/Å, so either may be a shelf and no true minimum.", "top_above_the_reactants_eV": {"rev-vdW-DF2": 1.22, "r²SCAN+rVV10": 1.44, "optB88-vdW": 1.21, "RPBE": 1.08, "range": "0.36 eV, 29% of their mean size (0.23 eV without RPBE)"}, "reaction_energy_eV": {"rev-vdW-DF2": 0.02, "r²SCAN+rVV10": 0.12, "optB88-vdW": 0.03, "RPBE": -0.15, "range": "0.27 eV, of values near zero (0.10 eV without RPBE)", "signs": "differ, but only by RPBE's"}, "rates": {"about": "By transition-state theory, at kT/h over the highest in free energy of the top and the two sides, with no tunnelling, diffusion or count of equivalent paths. Where two fragments meet, a constant is per site, and is to be multiplied by both coverages. The adsorbate's atoms vibrate harmonically on a rigid slab, with imaginary modes and those under 50 cm⁻¹ raised to that, which understates the entropy of what is loosely bound.", "°C": [200, 300, 400], "forward": {"rev-vdW-DF2_zero_point_change_to_the_top_eV": -0.17, "rev-vdW-DF2_prefactor_over_the_top_at_300_°C_per_s": "3.3e+13", "log10_rate_constant_per_s": {"rev-vdW-DF2": [2.2, 4.2, 5.7], "r²SCAN+rVV10": [-0.1, 2.3, 4.1], "optB88-vdW": [2.3, 4.3, 5.8], "RPBE": [3.8, 5.5, 6.8], "range": [3.9, 3.2, 2.7], "range_without_RPBE": [2.4, 2.0, 1.7]}}, "backward": {"rev-vdW-DF2_zero_point_change_to_the_top_eV": -0.14, "rev-vdW-DF2_prefactor_over_the_top_at_300_°C_per_s": "5.6e+12", "log10_rate_constant_per_s": {"rev-vdW-DF2": [1.5, 3.5, 4.9], "r²SCAN+rVV10": [0.2, 2.4, 4.0], "optB88-vdW": [1.7, 3.6, 5.0], "RPBE": [1.2, 3.2, 4.7], "range": [1.5, 1.2, 1.0], "range_without_RPBE": [1.5, 1.2, 1.0]}}}, "in_rev-vdW-DF2": {"apart": {"CH2CO*": "C to 1 Ir; C to 3 Ir; O to 1 Ir", "O*": "O to 3 Ir", "CHCO*": "C to 2 Ir; C to 1 Ir", "OH*": "O to 2 Ir"}, "along_the_path": {"before": {"eV_against_the_top_on_the_structures_mesh": -1.03, "parting_C1–H2_Å": 1.1, "forming_H2–O6_Å": 2.6, "bonded": "C to 1 Ir (×2); O to 3 Ir"}, "top": {"eV_against_the_top_on_the_structures_mesh": 0.0, "parting_C1–H2_Å": 1.38, "forming_H2–O6_Å": 1.23, "bonded": "C to 1 Ir (×2); O to 2 Ir"}, "after": {"eV_against_the_top_on_the_structures_mesh": -1.18, "parting_C1–H2_Å": 2.88, "forming_H2–O6_Å": 0.98, "bonded": "C to 2 Ir; C to 1 Ir; O to 2 Ir"}}, "at_the_top": {"bonds_to_the_slab_Å": {"C1–Ir(s)": [2.03], "C4–Ir(s)": [2.1], "O6–Ir(s)": [2.06, 2.07]}, "own_bonds_Å": {"C1–H2": 1.38, "C1–H3": 1.1, "C1–C4": 1.46, "C4–O5": 1.2, "H2–O6": 1.23}, "bader_charge_e": -0.8, "bader_charges_e": {"C1": -0.28, "H2": 0.41, "H3": 0.07, "C4": 0.85, "O5": -1.03, "O6": -0.82}, "work_function_eV": {"clean": 5.75, "with_it": 5.94}, "d_band_centre_of_the_bonded_atoms_when_clean_eV": -2.13, "largest_move_of_a_slab_atom_Å": 0.14, "wavenumbers_cm-1": "1402i 66 163 207 247 285 412 468 502 568 655 758 896 1055 1142 1283 1692 2990", "structure_Å": "C1 0.00 0.00 2.00; H2 1.33 -0.37 2.03; H3 -0.23 0.74 2.79; C4 -0.72 -1.27 2.10; O5 -1.12 -1.92 3.03; O6 2.41 -0.79 1.63; Ir(s) 0.20 0.53 0.05; Ir(s) -1.08 -1.92 0.13; Ir(s) 1.73 -1.94 0.05; Ir(s) 3.03 0.43 0.09"}}, "run_times": ["a search for a fragment's poses with the learned potential PET-MAD (101 atoms): 190 s on 16 vCPUs (AMD EPYC).", "a search for a step's saddles with the learned potential PET-MAD (102 atoms): 1,711 s on 16 vCPUs (AMD EPYC).", "rev-vdW-DF2 search for a saddle and its ends in our DFT code, with the learned potential PET-MAD choosing the steps, 2 runs (102 atoms): 441 to 933 s each on 16 vCPUs (AMD EPYC).", "rev-vdW-DF2 relaxation of a slab in our DFT code (96 atoms): 58 s on 16 vCPUs (AMD EPYC).", "rev-vdW-DF2 single point on a slab in our DFT code, with a search for lower electronic states, 3 runs (96 to 102 atoms): 30 to 457 s each on 16 vCPUs (AMD EPYC).", "r²SCAN+rVV10 single point on a slab in our DFT code, with a search for lower electronic states, 2 runs (96 to 102 atoms): 206 to 216 s each on 16 vCPUs (AMD EPYC).", "optB88-vdW single point on a slab in our DFT code, with a search for lower electronic states, 2 runs (96 to 102 atoms): 52 to 84 s each on 16 vCPUs (AMD EPYC).", "RPBE single point on a slab in our DFT code, with a search for lower electronic states, 2 runs (96 to 102 atoms): 39 to 57 s each on 16 vCPUs (AMD EPYC).", "searches for saddles and their ends with a learned potential, and not DFT (102 atoms): 15 s on one shared H100.", "rev-vdW-DF2 force constants of an adsorbate by finite differences in our DFT code (102 atoms): 912 s on 16 vCPUs (AMD EPYC)."]}